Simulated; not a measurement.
{"reaction": "BMe2(CF3) → BMe(CF3) + Me", "what": "Loss of Me from dimethyl(trifluoromethyl)borane as a radical, in the gas", "ligands": {"Me": "methyl", "CF3": "trifluoromethyl"}, "about": "Each species is calculated as one uncharged molecule in vacuum, in its lowest form found, whatever its form in a real solid, liquid or vapour. Molecules are chosen to fill series, and some have never been made.", "series": ["Loss of Me from MMe2(CF3) as a radical, in the gas", "Loss of X from B(CF3)X2 as a radical, in the gas", "Loss of Me from BMe2Z as a radical, in the gas"], "method": {"program": "The DFT code, in Gaussian basis sets, with all electrons and scalar relativity (X2C).", "structures": "Shapes, conformers and spins were searched with the learned potential OrbMol-v2. The lowest few of each spin were then relaxed in PBE0-D3(BJ), which also gave the harmonic vibrations. That used x2c-TZVPPall on C and H, and the energies' basis on other atoms.", "energies": "Single points on those structures, each with a search for lower electronic states, in x2c-TZVPPall (quadruple zeta from K on) with added diffuse functions, and with no counterpoise correction. Open shells are unrestricted, and so is a singlet where that lowers it. Each species has the spin that is lowest in ωB97M-V, which is the main method. ωB97M(2) is a double hybrid.", "CCSD(T)": "On restricted Hartree–Fock orbitals, in x2c-TZVPPall, plus MP2's change on going to x2c-QZVPPall with added diffuse functions. Hf to Hg instead have cc-pwCVTZ-PP and cc-pwCVQZ-PP, with core potentials. The valence is correlated, with any shells just under it, and the rest is frozen. It isn't extrapolated to a complete basis.", "thermal_terms": "An ideal gas at 1 bar, of rigid rotors with PBE0-D3(BJ)'s unscaled harmonic vibrations. The entropy of modes under about 100 cm⁻¹ is damped by Grimme's formula. Only one conformer counts, so entropies and free energies of floppy molecules are rough. All the methods share these terms, and the spin–orbit shift.", "charges_and_bond_orders": "Intrinsic charges and spin populations come from the DFT code's own form of intrinsic atomic orbitals, and bond orders are Wiberg–Mayer indices in similar orbitals.", "spin_orbit_coupling": "Only degenerate radicals' first-order lowering is counted, from their PBE0 orbitals, or for a free atom from the DFT code's built-in PBE atom."}, "check_against_measurements": "This reaction counts as unchecked, as the check had too few cases like it. On 36 measured main-group bond enthalpies (nearly all to H, halogens or alkyls, and none of them to Ga or In), ωB97M-V is off by a mean of 10 kJ/mol (3.1%), and passes the marks that were set beforehand.", "check_of_the_search": "Of 139 random reactions that were searched again, with 2.5 times the effort and other random starts, 0 of 263 species and 2 of 32 saddles came out over 4 kJ/mol lower. The largest fall in a barrier was 41 kJ/mol (13%). The reaction enthalpies moved by a mean of 0.1 kJ/mol (0.04%). That leaves out 1 whose repeat hadn't ended.", "products_less_reactants": {"enthalpy_at_298_K_kJ_per_mol": {"ωB97M-V": 461.0, "PBE0-D3(BJ)": 441.3, "r²SCAN-D4": 421.0, "ωB97M(2)": 457.7, "CCSD(T)": 448.9}, "agreement": "The 5 values agree on its sign. They span 40 kJ/mol, or 9% of ωB97M-V's.", "its_parts_kJ_per_mol": {"ωB97M-V electronic energy": 479.6, "spin–orbit shift": 0.0, "PBE0-D3(BJ) zero-point energy": -23.9, "heating to 298 K": 5.3}, "PBE0-D3(BJ)_entropy_at_298_K_J_per_mol_K": 166, "ωB97M-V_Gibbs_energy_at_1_bar_kJ_per_mol": {"298 K": 411, "500 K": 376, "700 K": 341}, "D3(BJ)_dispersion's_part_of_PBE0's_value_kJ_per_mol": 6.2}, "the_broken_bond_in_PBE0-D3(BJ)": {"ligand": "Me", "distances_Å": {"B–C": 1.55}, "bond_order": 1.06, "relaxed_force_constant_N_per_m": 392, "ligand's_intrinsic_charge_e": -0.09, "ligand's_Bader_charge_e": -0.63, "electronic_energy_to_part_the_unrelaxed_fragments_kJ_per_mol": 504, "their_relaxation_afterwards_kJ_per_mol": {"the rest": -6, "the ligand": -39}}, "ceilings_on_the_rate": {"method": "A rough ceiling, as no path was searched: the equilibrium constant, times the rate at which the two products would rejoin if every collision of hard spheres 5 Å across did so, and at most kT/h. A barrier to rejoining, a change of spin or the need to line up makes the real rate lower, perhaps by powers of ten. It's the forward rate alone, in the high-pressure limit, so a small molecule at a reactor's pressure can be far slower, and a surface far faster. The rates aren't checked against measurements, and an error of 10 kJ/mol changes one 8-fold at 300 °C. The methods share their entropies, whose error can be tenfold too, and isn't in the spread.", "200 °C": {"log10_of_the_rate_per_s": {"ωB97M-V": -32.1, "PBE0-D3(BJ)": -29.9, "r²SCAN-D4": -27.6, "ωB97M(2)": -31.7, "CCSD(T)": -30.7}, "spread_across_methods_in_powers_of_ten": 4.4, "in_ωB97M-V": {"set_by": "the products' parting", "ΔH_kJ_per_mol": 462, "log10_of_the_prefactor_of_exp(−ΔH/RT)_per_s": 18.9}}, "300 °C": {"log10_of_the_rate_per_s": {"ωB97M-V": -23.2, "PBE0-D3(BJ)": -21.4, "r²SCAN-D4": -19.5, "ωB97M(2)": -22.9, "CCSD(T)": -22.0}, "spread_across_methods_in_powers_of_ten": 3.6, "in_ωB97M-V": {"set_by": "the products' parting", "ΔH_kJ_per_mol": 462, "log10_of_the_prefactor_of_exp(−ΔH/RT)_per_s": 18.9}}, "400 °C": {"log10_of_the_rate_per_s": {"ωB97M-V": -16.9, "PBE0-D3(BJ)": -15.4, "r²SCAN-D4": -13.8, "ωB97M(2)": -16.6, "CCSD(T)": -16.0}, "spread_across_methods_in_powers_of_ten": 3.1, "in_ωB97M-V": {"set_by": "the products' parting", "ΔH_kJ_per_mol": 461, "log10_of_the_prefactor_of_exp(−ΔH/RT)_per_s": 18.9}}}, "species": [{"species": "BMe2(CF3)", "name": "dimethyl(trifluoromethyl)borane", "formula": "C3H6BF3", "spin": "singlet", "starts_relaxed": {"by the learned potential": 16, "by DFT, until clearly higher": 2}, "in_PBE0-D3(BJ)": {"bonds_to_the_centre": [{"ligand": "Me", "count": 2, "distances_Å": {"B–C": 1.55}, "bond_order": 1.06, "relaxed_force_constant_N_per_m": 392, "ligand's_intrinsic_charge_e": -0.09}, {"ligand": "CF3", "count": 1, "distances_Å": {"B–C": 1.616}, "bond_order": 0.9, "relaxed_force_constant_N_per_m": 326, "ligand's_intrinsic_charge_e": -0.17}], "angles_degrees": {"C–B–C": [117, 126]}, "centre's_charge_e": {"intrinsic": 0.36, "Bader": 2.01}, "dipole_moment_D": 2.65, "highest_filled_level_eV": -9.21, "orbital_gap_eV": 7.8, "zero_point_energy_kJ_per_mol": 238.8, "entropy_at_298_K_J_per_mol_K": 373, "strongest_harmonic_infrared_bands_[cm⁻¹,km/mol]": [[1086, 142], [1096, 223], [1145, 285], [1308, 49], [1334, 135]], "atoms_Å": "B 0.000 0.000 0.000; C -0.210 -1.323 -0.778; H -1.258 -1.588 -0.921; H 0.327 -1.376 -1.727; H 0.230 -2.110 -0.146; C -1.021 0.659 0.962; H -1.322 1.623 0.528; H -0.558 0.922 1.918; H -1.921 0.071 1.137; F 1.300 1.499 -1.369; C 1.404 0.766 -0.233; F 1.754 1.623 0.743; F 2.452 -0.063 -0.401"}}, {"species": "BMe(CF3)", "name": "methyl(trifluoromethyl)boron", "formula": "C2H3BF3", "spin": "doublet", "⟨S²⟩_in_ωB97M-V": 0.751, "starts_relaxed": {"by the learned potential": 16, "by DFT, until clearly higher": 3}, "in_PBE0-D3(BJ)": {"bonds_to_the_centre": [{"ligand": "Me", "count": 1, "distances_Å": {"B–C": 1.527}, "bond_order": 1.13, "relaxed_force_constant_N_per_m": 408, "ligand's_intrinsic_charge_e": -0.07}, {"ligand": "CF3", "count": 1, "distances_Å": {"B–C": 1.597}, "bond_order": 0.94, "relaxed_force_constant_N_per_m": 334, "ligand's_intrinsic_charge_e": -0.16}], "angles_degrees": {"C–B–C": [126]}, "centre's_charge_e": {"intrinsic": 0.23, "Bader": 1.4}, "centre's_intrinsic_spin_population": 0.93, "dipole_moment_D": 2.6, "highest_filled_level_eV": -6.45, "orbital_gap_eV": 4.13, "zero_point_energy_kJ_per_mol": 136.8, "entropy_at_298_K_J_per_mol_K": 345, "strongest_harmonic_infrared_bands_[cm⁻¹,km/mol]": [[1082, 113], [1098, 226], [1140, 256], [1283, 97], [1348, 39]], "atoms_Å": "B 0.000 0.000 0.000; C 1.199 -0.516 0.792; H 2.060 -0.743 0.153; H 0.993 -1.353 1.457; H 1.512 0.334 1.420; F -1.007 1.723 -1.472; C 0.065 0.942 -1.287; F 0.169 0.139 -2.370; F 1.137 1.764 -1.303"}}, {"species": "Me", "name": "methyl radical", "formula": "CH3", "smiles": "[CH3]", "spin": "doublet", "⟨S²⟩_in_ωB97M-V": 0.753}], "run_times": ["search over shapes, conformers and spins, with the learned potential OrbMol-v2, 3 runs (4 to 13 atoms): 14 to 26 s each on 4 vCPUs (AMD EPYC).", "PBE0-D3(BJ) relaxations and vibrations, in the DFT code, 3 runs (4 to 13 atoms): 14 to 162 s each on 4 vCPUs (AMD EPYC, Intel Xeon).", "single points in four functionals, with PBE0's charges and bond orders, in the DFT code, 3 runs (4 to 13 atoms): 15 to 102 s each on 4 vCPUs (AMD EPYC).", "CCSD(T) in a triple-zeta basis, and MP2 in a quadruple-zeta one, in the DFT code (13 atoms): 86 s on 16 vCPUs (AMD EPYC).", "CCSD(T) in a triple-zeta basis, and MP2 in a quadruple-zeta one, in the DFT code (9 atoms): 195 s on 8 vCPUs (AMD EPYC).", "CCSD(T) in a triple-zeta basis, and MP2 in a quadruple-zeta one, in the DFT code (4 atoms): 4 s on 4 vCPUs (AMD EPYC).", "PBE0-D3(BJ) single points of the two unrelaxed fragments, in the DFT code (9 atoms): 8 s on 4 vCPUs (AMD EPYC)."]}